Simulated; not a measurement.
{"formula": "Mg2GaVN4", "space_group": "Pmn2_1", "property": "spin–orbit splittings at the band edges", "method": {"name": "r²SCAN with spin–orbit coupling", "program": "dft", "known_error": "In our tests on 11 semiconductors with no atom heavier than tellurium, r²SCAN's split-off energies were typically 5% under the measured ones (in Carrier and Wei, arXiv:cond-mat/0403409), while its gaps are usually too narrow, and its spin splittings have had only one test against measurement (Sakano et al., arXiv:1205.3005)."}, "notes": ["The bands, and so the gap, were made self-consistent with spin–orbit coupling, with no atom moved.", "Coordinates of k are in the reciprocal axes of the conventional cell.", "The remaining notes are on the crystal's structure and ground state.", "The gap in r²SCAN is typically 20 to 30% too narrow, by our tests."], "values": {"r²SCAN_gap_without_the_coupling_eV": 2.69, "r²SCAN_gap_with_the_coupling_eV": 2.69, "valence_top_at": "near k = (0, 0, 0.37)", "conduction_bottom_at": "zone-boundary point k = (0, 0.5, 0)", "valence_spin_splitting_meV": 0, "conduction_spin_splitting_meV": 0, "conduction_spin_splitting_coefficient_α_eV_Å": "under 0.05"}, "structure": {"cell": {"a": 6.43, "b": 5.715, "c": 5.151}, "sites": [["Mg", "4b", 0.2495, 0.1711, 0], ["Ga", "2a", 0, 0.3408, 0.4946], ["V", "2a", 0, 0.6642, 0.9921], ["N", "2a", 0, 0.3711, 0.1166], ["N", "2a", 0, 0.6503, 0.6464], ["N", "4b", 0.2395, 0.8167, 0.0913]], "relaxed_in": "r²SCAN", "starting_structure": "a calculated one from the Alexandria database"}, "ground_state": {"method": "r²SCAN", "program": "dft", "energy_above_hull_meV_per_atom": 31, "magnetic_order": "none"}, "notes_on_the_results": {"notes": ["Without the coupling, neither edge is a threefold level that lies clear of the other bands, so no split-off energy is given.", "Spins at the valence edge: the band's two branches lie within 1 meV of each other. The edge lies 0.152 Å⁻¹ from the zone-boundary point k = (0, 0, 0.5), where time reversal makes them meet, and 90 meV higher than the band there. That is more than the splitting, so the edge has been moved by something else, and no linear coefficient describes it.", "Spins at the conduction edge: the band's two branches lie within 1 meV of each other. Near the zone-boundary point k = (0, 0.5, 0) they have no splitting that is linear in k, or one with a coefficient under 0.05 eV Å. The fit gives about 0.008, which is too small to be resolved here."]}, "run_times": {"this_property": ["r²SCAN+SOC single point with band energies (16 atoms, 48 k-points, with a search for the band edges over many further k-points): 37 s on 16 vCPUs (AMD EPYC)."]}}